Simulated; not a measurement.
{"formula": "GdHICl", "space_group": "P6_3mc", "property": "magnetic ordering temperature, exchange couplings and magnons", "method": {"name": "r²SCAN+rVV10 fit to collinear orders' energies, with a classical Monte Carlo", "program": "The DFT code and UppASD 6.0.2", "known_error": "Our tests had too few crystals with such spins to give its error."}, "notes": ["These values belong to the calculated collinear order, which may well not be the real one, and another order would have others.", "The couplings are from the energies of collinear orders, with the relaxed crystal held. 11 runs were made, in cells of up to 32 atoms. The k-meshes have 12 to 72 points.", "The model leaves out anisotropy, which can hold a collinear order against a small gain.", "The Curie–Weiss temperature is much rougher than an ordering temperature, and can have the wrong sign where couplings compete.", "A coupling's neighbours are the number of such pairs that an atom of its first site has, on average.", "With the same couplings, quantum spins S would have mean-field and Curie–Weiss temperatures (S + 1)/S times as large as these classical ones.", "The model leaves out the spins' dipolar energy, which matters where they order at a few kelvin.", "The values leave out spin–orbit coupling.", "The remaining notes are on the crystal's structure and ground state.", "The gap of a halide in r²SCAN+rVV10 is typically 25 to 35% too narrow, by our tests.", "With spin–orbit coupling a gap in r²SCAN+rVV10 is usually too narrow, so it needn't be nearer the real one than the gap without.", "r²SCAN+rVV10 can choose the wrong magnetic order, or give one to a crystal that really has none."], "caution": "Some of these results are doubtful; see the notes after them.", "structure": {"cell": {"a": 3.911, "c": 14.169}, "sites": [["Gd", "2a", 0, 0, 0], ["H", "2b", "1/3", "2/3", 0.0035], ["I", "2b", "1/3", "2/3", 0.6531], ["Cl", "2b", "1/3", "2/3", 0.3804]], "relaxed_in": "r²SCAN+rVV10", "starting_structure": "a calculated one from the Open Quantum Materials Database"}, "values": {"neel_temperature_K": null, "mean_field_temperature_K": null, "curie_weiss_temperature_K": -17, "model_keeps_the_order": false, "magnon_bandwidth_meV": null, "mean_spins_with_what_they_induce_μB": {"Gd": 7.0}, "chief_couplings": [{"pair": "Gd–Gd", "distance_Å": 3.91, "neighbours": 6, "spins": "67% opposed", "J_meV": -0.77}, {"pair": "Gd–Gd", "distance_Å": 6.77, "neighbours": 6, "spins": "33% opposed", "J_meV": 0.03}]}, "ground_state": {"method": "r²SCAN+rVV10", "program": "dft", "energy_above_hull_meV_per_atom": 12, "magnetic_order": "antiferromagnetic"}, "notes_on_the_results": {"notes": ["They are fitted to E = −Σ J e·e over pairs of unit vectors, so a positive J favours parallel spins. There are 4 couplings, out to 7.8 Å, which take in those of longer bonds. Of the couplings, 2 are too small to tell from none, and taken as none. The fit misses the energies by 0.02 meV per spin, where those energies span 3.1 meV per spin.", "All of one atom's couplings add up to: Gd +1.60 meV. In such a sum each counts as positive where it favours this order. In the model, parallel spins lie 3.0 meV per spin above this order, with the structure held.", "Cooled in UppASD, the model ends in a spiral or canted state, 0.44 meV per spin below this order. That gain is 35.4% of the cooled state's energy. In that state the Gd–Gd pairs at 3.91 Å that are parallel in this order have a mean cosine of −0.50, and the Gd–Gd pairs at 3.91 Å that are opposed in this order have a mean cosine of −0.50.", "In a classical Monte Carlo (UppASD) the cooled state orders at 3.2 K, against 9.6 K in mean field. Since that state isn't the collinear order that was calculated, neither of its temperatures is given as a value. In one direction its order has next to no stiffness, since its layers or chains are hardly coupled or since couplings cancel, and a lone layer or chain of such spins never quite orders. So the Monte Carlo's figure is only an estimate: the temperature at which the order spreads across the finite sample that was simulated, or across one of its layers. Whether and where the real crystal orders would depend on its anisotropy and on quantum fluctuations, which are left out.", "The remaining notes are on the crystal's structure and ground state.", "The ground state's band edges weren't searched for again with spin–orbit coupling, so its gap with that may be too wide."]}, "run_times": {"this_property": ["r²SCAN+rVV10 single point, 6 runs (32 atoms, spin-polarised): from 24 s to 34 s (both of those: 18 k-points) on 16 vCPUs (Intel Xeon), summing to 2.9 min.", "r²SCAN+rVV10 single point, 5 runs (spin-polarised): from 18 s (8 atoms, 72 k-points) to 37 s (16 atoms, 24 k-points) on 4 vCPUs (Intel Xeon), summing to 2.5 min.", "UppASD, classical Heisenberg Monte Carlo temperature scan with the model's ground state (8 spins and 48 couplings per cell, supercells of some thousands of spins): 83 s on 16 vCPUs (AMD EPYC).", "Together these used 78 vCPU-minutes."]}}